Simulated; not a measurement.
{"formula": "Sr3TiVO7", "space_group": "I4mm", "property": "electric field gradients and quadrupole couplings", "method": {"name": "r²SCAN+U (U = 1.4 eV on Ti and 1 eV on V)", "program": "dft", "known_error": "In our tests on 74 crystals, none a known magnet or with a U, 83 quadrupole couplings lay typically 10% from the measured ones, but small ones can be far off, and in four salts with nearly degenerate d orbitals Fe's Mössbauer splittings were mostly 1.6 to 3 times too large."}, "notes": ["The gradients are for atoms at rest. Vzz is the tensor's principal value of largest size. A coupling is the size of eQVzz/h, for the isotope's tabulated quadrupole moment Q (Stone, IAEA, INDC(NDS)-0833, 2021). A site's number counts its element's sites in the structure's order.", "The gradients are those of the magnetic state, whose order, uneven filling of the orbitals or slight distortion can give a site a gradient or an asymmetry that the structure's symmetry forbids. Where it makes a site's atoms differ, the largest is given. An NQR line leaves out the hyperfine field of that order, which would split it.", "The remaining notes are on the crystal's structure and ground state.", "r²SCAN+U can choose the wrong magnetic order, or give one to a crystal that really has none.", "A U can give moments to a compound with one d electron that really has none, as it does the metal SrVO₃, and VO₂, whose ions really pair."], "caution": "The crystal's structure or ground state is in some doubt; see the notes after the results.", "values": {"sites": {"Sr1": {"Vzz_1e21_V_per_m2": -5.08, "asymmetry": 0.0, "isotope": "87Sr", "quadrupole_coupling_size_MHz": 37.5, "highest_NQR_line_MHz": 6.25}, "Sr2": {"Vzz_1e21_V_per_m2": 0.51, "asymmetry": 0.0, "isotope": "87Sr", "quadrupole_coupling_size_MHz": 3.78, "highest_NQR_line_MHz": 0.629}, "Sr3": {"Vzz_1e21_V_per_m2": -4.31, "asymmetry": 0.0, "isotope": "87Sr", "quadrupole_coupling_size_MHz": 31.8, "highest_NQR_line_MHz": 5.3}, "Ti": {"Vzz_1e21_V_per_m2": -0.4, "asymmetry": 0.0, "isotope": "49Ti", "quadrupole_coupling_size_MHz": 2.38, "highest_NQR_line_MHz": 0.509}, "V": {"Vzz_1e21_V_per_m2": 6.15, "asymmetry": 0.0, "Vzz_axis": "along c (towards a neighbouring O)", "isotope": "51V", "quadrupole_coupling_size_MHz": 7.74, "highest_NQR_line_MHz": 1.66}, "O1": {"Vzz_1e21_V_per_m2": 0.29, "asymmetry": 0.0, "isotope": "17O", "quadrupole_coupling_size_MHz": 0.177, "highest_NQR_line_MHz": 0.053}, "O2": {"Vzz_1e21_V_per_m2": 2.42, "asymmetry": 0.0, "isotope": "17O", "quadrupole_coupling_size_MHz": 1.5, "highest_NQR_line_MHz": 0.449}, "O3": {"Vzz_1e21_V_per_m2": -0.182, "asymmetry": 0.0, "isotope": "17O", "quadrupole_coupling_size_MHz": 0.113, "highest_NQR_line_MHz": 0.034}, "O4": {"Vzz_1e21_V_per_m2": 5.04, "asymmetry": 0.65, "isotope": "17O", "quadrupole_coupling_size_MHz": 3.12, "highest_NQR_line_MHz": 0.875}, "O5": {"Vzz_1e21_V_per_m2": 2.04, "asymmetry": 0.28, "isotope": "17O", "quadrupole_coupling_size_MHz": 1.27, "highest_NQR_line_MHz": 0.374}}}, "structure": {"cell": {"a": 3.911, "c": 20.034}, "sites": [["Sr", "2a", 0, 0, 0], ["Sr", "2a", 0, 0, 0.1766], ["Sr", "2a", 0, 0, 0.365], ["Ti", "2a", 0, 0, 0.7778], ["V", "2a", 0, 0, 0.5828], ["O", "2a", 0, 0, 0.4893], ["O", "2a", 0, 0, 0.6779], ["O", "2a", 0, 0, 0.8747], ["O", "4b", 0, 0.5, 0.0844], ["O", "4b", 0, 0.5, 0.276]], "relaxed_in": "r²SCAN+U (U = 1.4 eV on Ti and 1 eV on V)", "starting_structure": "a calculated one, made by putting other elements into a structure from the Materials Project or the Crystallography Open Database and relaxing it with the learned potential PET-OMat"}, "ground_state": {"method": "r²SCAN+U", "program": "dft", "energy_above_hull_meV_per_atom": 4, "magnetic_order": "antiferromagnetic", "kind_of_order_is_decided_in_this_method": false}, "notes_on_the_results": {"notes": ["By Löwdin's projections, V's d orbitals hold 3.18 electrons, and dxy + dx²−y² − (dxz + dyz)/2 − dz² is +0.61, with z along the axis of Vzz. These counts move charge from anions to cations, so they compare only between sites with like neighbours, and to about 0.03 electron. A positive imbalance makes Vzz more positive, but uneven p orbitals, which aren't counted, often outweigh it.", "The remaining notes are on the crystal's structure and ground state.", "The magnetic order is undecided, since a last start reached a state below the one that is given, and no other orders were tried there.", "Relaxed from bonds that are long and short in turn from ion to ion, which the starting structure's symmetry forbids, the crystal reaches a state with parallel spins that lies 23 meV per V below the state that is given, with a gap of about 0.6 eV. That shifts atoms by up to 0.06 Å, and the gain includes any tilts or other moves that come with it. So it would distort, and the values are the undistorted crystal's.", "The electrons with a U may settle in several states, and this is the lowest that a search found in this cell."]}, "run_times": {"this_property": ["r²SCAN+U single point with electric field gradients (24 atoms, 128 k-points, spin-polarised): 40 s on 16 vCPUs (AMD EPYC).", "r²SCAN+U single point (24 atoms, 128 k-points, spin-polarised): 55 s on 16 vCPUs (AMD EPYC).", "Together these used 25 vCPU-minutes."]}}